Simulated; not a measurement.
{"fragment": "SiClI2", "formula": "SiClI2", "face": "hexagonal MoSi₂(10-11)", "about": "Part of a network of reactions for the thermal atomic layer deposition of MoSi2 on itself. The slab was cut from the crystal at rev-vdW-DF2's lattice (a = 4.612, c = 6.600 Å), and is 6.8 Å thick, with its lowest 45% of atoms held and Si outermost. In rev-vdW-DF2 it had the lowest surface energy, by only 0.7%, of 24 endings of 6 low-index faces that aren't polar, each in its smallest cell, at chemical potentials midway between those of the film's equilibria with its two neighbouring solids. In rev-vdW-DF2's tests of this slab with Cl, CO and an adatom, a finer k-mesh than the energies' moved an energy of adsorption by up to 0.02 eV (1.5%), a wider cell (where the site was the same) by 0.02 eV (1.3%), and more held layers by 0.03 eV (2.0%), where the percentages are of those energies' mean size. The solid MoSi2 of a cycle's reactions is the usual form, against which this one's static energy is +0.028 eV an atom in rev-vdW-DF2. The film is taken to be this form of the crystal, though it may grow in another, or be amorphous.", "method": "Plane-wave PAW DFT. rev-vdW-DF2 made the structures and vibrations, from starts that learned potentials proposed, and r²SCAN+rVV10, optB88-vdW and RPBE are single points on those structures. optB88-vdW is close kin to rev-vdW-DF2, so their agreement shows little, and RPBE has no dispersion, so it binds large fragments too weakly. A star marks what is adsorbed. Each fragment is alone in its cell on a clean face, where a film that grows is crowded and rough. Energies are electronic, with no zero-point energy unless they say so. The slab is Mo18Si42, with its lowest 27 atoms held, in a cell of 1.07 nm² by 22.5 Å, with a dipole correction. Its k-mesh is 2×2 shifted for structures and 3×3 for energies, which are extrapolated from a Gaussian smearing of 0.2 eV. Each energy had a search for lower electronic states. rev-vdW-DF2's also tested for a magnet, and the other methods have spin only where it found one. Free molecules and solids were relaxed in rev-vdW-DF2 too, in cells and meshes of their own, and each method has one cutoff for them and the slab. Atoms count as bonded within 1.22 times the sum of their covalent radii plus 0.1 Å, and hollows of different stacking aren't told apart. Wavenumbers are with the slab held still, so by the reduced mass the stretch of a bond to one of its atoms is too low, by up to about half where that atom is much the lighter.", "search": "The learned potential PET-MAD relaxed 112 starts, which were made by docking it at random sites. It then tried 64 changes to the lowest. Another learned potential relaxed 144 more starts. DFT relaxed 5 of the proposed structures.", "known_errors": ["Against 9 binding energies of H, O and small molecules on Ru, Rh and Ir, derived from measurements, the mean absolute error was 0.33 eV (29% of the mean size) in rev-vdW-DF2, 0.49 (43%) in r²SCAN+rVV10, 0.33 (29%) in optB88-vdW and 0.29 (25%) in RPBE. In rev-vdW-DF2, all of them were too strong. RPBE's error is mostly that of NH₃ and two alkanes, which it binds too weakly or not at all. In rev-vdW-DF2, 7 differences between them of over 0.2 eV (0.61 on average) were 25% off, and 100% had the right sign. So rev-vdW-DF2 missed our pass mark (0.2 eV and 25%, with differences under 50% off and 85% right in sign). Trends between faces are barely tested. No measured case had a halogen, a precursor or a large ligand, or was on Mo or a compound.", "A random 75 early fragments were searched again, about three times as hard and from another seed. In rev-vdW-DF2 that found a state over 0.1 eV lower (3% of a mean formation energy) in 6 of them, by at most 0.8 eV. The larger ones among them had had about 50 to 65 starts on PET-MAD, where later ones have 112."], "first_starts_that_became_something_else_on_PET-MAD": {"SiClI* + I*": 24, "SiI2* + Cl*": 9, "SiI* + Cl* + I*": 4, "SiCl* + 2 I*": 4}, "formation_energy_eV": {"reaction": "HCl(g) + SiH4(g) + 2 HI(g) → SiClI2* + 3.5 H2(g)", "rev-vdW-DF2": -3.37, "r²SCAN+rVV10": -3.51, "optB88-vdW": -3.45, "RPBE": -1.88, "range": "1.63 eV, 53% of their mean size (0.14 eV without RPBE)", "signs": "agree"}, "in_rev-vdW-DF2": {"bonded": "Si to 1 Si; I to 1 Mo and 1 Si", "bonds_to_the_slab_Å": {"Si2–Si(s)": [2.36], "I3–Si(s)": [2.89], "I3–Mo(s)": [2.91]}, "own_bonds_Å": {"Cl1–Si2": 2.08, "Si2–I3": 2.68, "Si2–I4": 2.48}, "bader_charge_e": -0.32, "bader_charges_e": {"Cl1": -0.73, "Si2": 1.12, "I3": -0.29, "I4": -0.41}, "work_function_eV": {"clean": 5.07, "with_it": 4.8}, "d_band_centre_of_the_bonded_atoms_when_clean_eV": -0.1, "largest_move_of_a_slab_atom_Å": 1.09, "wavenumbers_cm-1": "24 30 53 62 81 90 96 114 159 261 369 499", "poses_and_their_eV_above_it_on_the_structures_mesh": [["Si to 1 Si; I to 1 Mo and 1 Si", 0.0], ["Si to 1 Si; I to 1 Mo and 1 Si", 0.02], ["Si to 1 Si", 0.3]], "structure_Å": "Cl1 0.00 0.00 2.72; Si2 -1.79 0.26 1.69; I3 -1.97 2.93 1.53; I4 -3.59 -0.38 3.26; Si(s) -2.08 -0.40 -0.56; Mo(s) -1.30 3.76 -1.18; Si(s) -4.43 2.13 0.26"}, "doubts": ["Some of these results are doubtful; see the notes after them."], "notes_on_the_results": {"doubts": ["It moves an atom of the slab by 1.09 Å, so it doesn't simply lie on the face as that was cut.", "In DFT 1 of its 5 starts didn't stay whole, and the lowest of those became SiI2* + Cl*, so this minimum may be a high and short-lived one, whose energy is no guide to how strongly the face binds it."]}, "run_times": ["a search for a fragment's poses with the learned potential PET-MAD (64 atoms): 402 s on 16 vCPUs (Intel Xeon).", "relaxations with a learned potential, and not DFT (64 atoms): 14 s on one shared H100.", "rev-vdW-DF2 relaxation of a slab, 6 runs (60 to 64 atoms): 35 to 309 s each on 16 vCPUs (AMD EPYC, Intel Xeon).", "rev-vdW-DF2 single point on a slab, with a search for lower electronic states, 3 runs (60 to 64 atoms): 17 to 224 s each on 16 vCPUs (AMD EPYC, Intel Xeon).", "r²SCAN+rVV10 single point on a slab, with a search for lower electronic states, 2 runs (60 to 64 atoms): 61 to 83 s each on 16 vCPUs (AMD EPYC, Intel Xeon).", "optB88-vdW single point on a slab, with a search for lower electronic states, 2 runs (60 to 64 atoms): 58 to 101 s each on 16 vCPUs (Intel Xeon).", "RPBE single point on a slab, with a search for lower electronic states, 2 runs (60 to 64 atoms): 20 to 34 s each on 16 vCPUs (AMD EPYC, Intel Xeon).", "rev-vdW-DF2 force constants of an adsorbate by finite differences in the DFT code (64 atoms): 130 s on 16 vCPUs (AMD EPYC)."]}